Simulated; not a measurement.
{"material": "amorphous SiO₂/largely crystalline HfO₂ with an oxide layer of Ac, at 3.6×10¹⁴ cations/cm²", "family": "thinner and thicker dipole layers between amorphous silica and largely crystalline hafnia", "design": {"dopant": "Ac", "codopant": null, "share": 50, "cations": 4}, "added_cations_1e14_per_cm2": {"Ac": 3.63}, "method": "Learned potentials made this structure. NEP89 quenched the two films, and PET-MAD relaxed them, and then, with every mass set to 25 u, melted the middle of the stack at 5000 K, held it at 3200 K for 4.5 ps, cooled it to 1400 K in 9 ps and then to 100 K, and relaxed it. r²SCAN at 500 eV (PAW, Γ point, dipole correction) then relaxed it for up to 12 steps, towards 0.12 eV/Å. Atoms tagged 0 stayed where the potentials put them, and those tagged 2 moved as one body. The undoped stacks' and crystalline oxides' values were calculated beforehand in the DFT code, with the same PAW files. A threshold shift is the vacuum step of a blank, which is the same stack with a layer of HfO₂, less this stack's. The blank's layer has as many cations as this one. What HSE06 adds to the blank is taken from a blank with eight. No cell was tested for whether bonds still join the silica to the hafnia.", "check_against_measurements": "At this dose the method failed its check. With La, Al and Y, mean shifts from the blank were 0.165 V off, where predicting no shift gives 0.166, though the three came out in the measured order. From the stack with no layer, which wasn't the check's zero, they were 0.05 V off. The measured values were interpolated or scaled from other doses, and the other elements and quantities are unchecked at this one. No measured shift was compared for Ac.", "limits": "There is no silicon channel, gate metal or fixed charge, and the layer was put at the interface by hand. The potentials have no explicit long-range electrostatics. PET-MAD's energies favour large dipoles more than r²SCAN's do, so it probably exaggerates differences between layers. The slab's free faces can set its gap. The melt's height is fixed by an assumed volume for each oxide, which the added thickness mostly repeats.", "note": "This is one small glass. Its step scatters from glass to glass by 0.6 to 1.2 V, depending on the layer, so only the mean of many is a prediction. A state's shares are as the DFT code divides it among the atoms, and another division would give other shares.", "zero_of_the_shifts": "The blank only adds HfO₂ to HfO₂, which should shift nothing, yet its vacuum step lies 0.21 ± 0.05 V from that of the stack with no layer, for an unknown cause. So the zero of these shifts is unsure by about that much, and those from the blank were mostly more negative than the measured ones.", "threshold_shift_of_all_cells_V": {"mean": -0.321, "standard_error": 0.074, "cells": 128, "mean_from_the_stack_with_no_layer": -0.108}, "r2SCAN": {"vacuum_step_hafnia_less_silica_eV": -1.584, "slab_gap_eV": 3.812, "highest_filled_state_shares": {"O": 0.94, "Si": 0.0, "Hf": 0.05, "Ac": 0.01}, "lowest_empty_state_shares": {"O": 0.41, "Si": 0.0, "Hf": 0.59, "Ac": 0.0}, "threshold_shift_V": 0.921, "largest_force_left_eV_per_angstrom": 0.108, "dopants": {"Ac": {"effective_coordination_number": 5.35, "oxygen_bond_angstrom": 2.502, "share_of_its_oxygens_on_Si": 0.47, "share_of_its_oxygens_on_Hf": 0.53}}, "Si_O_Si_bridges": 44, "oxygens_on_one_Si": 8, "O_O_bonds": 0}, "structure_from_the_learned_potentials": {"cell_angstrom": [10.5, 10.5, 28.0], "elements": "O O O O O O O O O Si O O Si Si O Si Si Si O O O O O O O Si O O O O O Si O O O O O O O O O O Si Si Si O Si O O O Si O O O Si Si O O Si Si Si O Si O Si Si O O Si O Si Si O Hf O O Hf Hf Hf O O Hf Hf O O O O Hf O O O O Hf Hf Hf Hf Hf O O O O Hf Hf O O O Hf O Hf O O O Hf Hf O O Hf O O Hf O Hf O O O Hf Hf O O O O O O Hf O O O O O O O O O O O Ac Ac Ac Ac O O O O O", "tags": "0110111011010100010100100010011100100001110011011111110100010000010011112111221212211112112211111122211222221222112122222212122111112212221211111111111111", "positions_angstrom": [[2.528, 2.356, 7.674], [2.868, 8.034, 10.926], [9.151, 0.487, 10.304], [9.384, 2.866, 5.401], [2.204, 3.198, 12.493], [0.014, 4.125, 11.57], [9.76, 8.778, 13.271], [5.701, 1.542, 8.059], [4.703, 1.603, 10.401], [1.701, 7.844, 9.842], [9.777, 0.232, 5.671], [0.97, 6.492, 10.397], [1.121, 2.605, 8.448], [2.507, 3.091, 14.099], [4.651, 5.591, 5.131], [5.046, 5.304, 8.286], [5.757, 1.38, 6.446], [9.742, 9.599, 9.712], [10.267, 6.33, 7.487], [8.024, 1.912, 12.22], [6.161, 8.542, 7.789], [0.676, 4.146, 8.291], [4.856, 7.458, 12.556], [8.3, 8.687, 6.119], [2.06, 7.514, 8.272], [2.782, 2.344, 6.055], [4.177, 9.976, 12.078], [6.246, 7.569, 5.346], [6.214, 5.723, 7.254], [9.059, 8.437, 10.63], [0.824, 9.221, 9.881], [10.271, 5.593, 10.931], [2.756, 3.814, 5.368], [6.211, 10.37, 5.972], [7.23, 2.366, 9.871], [10.495, 1.789, 7.607], [9.468, 9.701, 8.125], [2.093, 6.323, 5.962], [4.251, 1.66, 5.833], [4.66, 9.485, 9.582], [1.223, 2.304, 10.053], [6.435, 7.751, 10.372], [6.706, 8.83, 6.292], [8.045, 3.649, 5.988], [3.559, 8.466, 12.33], [0.117, 5.46, 15.297], [3.29, 5.213, 5.95], [7.43, 7.823, 12.676], [0.185, 1.618, 12.507], [4.649, 6.704, 9.024], [5.009, 0.036, 10.787], [5.355, 4.019, 9.219], [6.63, 0.027, 11.034], [9.522, 6.373, 12.153], [1.117, 7.121, 7.001], [7.782, 1.187, 10.841], [1.428, 1.684, 5.407], [7.371, 4.934, 5.159], [9.78, 4.975, 8.253], [0.92, 2.707, 11.628], [6.162, 5.963, 5.648], [6.855, 2.518, 6.011], [9.676, 9.382, 6.555], [8.59, 4.231, 7.428], [10.389, 1.69, 5.975], [5.451, 8.121, 9.157], [3.717, 4.89, 7.48], [0.492, 8.458, 6.309], [6.269, 7.047, 11.817], [9.22, 5.325, 9.724], [5.686, 2.445, 9.381], [8.962, 7.948, 12.18], [3.754, 9.135, 22.869], [7.173, 2.516, 16.446], [3.921, 5.462, 19.212], [7.091, 5.783, 14.725], [2.005, 2.734, 22.438], [2.006, 7.983, 22.436], [0.21, 4.035, 16.528], [7.257, 6.694, 22.805], [8.66, 4.098, 16.774], [3.754, 5.319, 21.338], [5.506, 7.982, 22.437], [2.52, 6.634, 16.543], [6.872, 5.586, 19.087], [4.082, 2.71, 18.855], [7.487, 8.161, 19.011], [0.259, 0.069, 21.338], [7.659, 2.563, 14.589], [0.202, 10.497, 19.197], [0.253, 3.885, 22.862], [5.504, 9.449, 21.049], [2.0, 2.666, 18.924], [5.536, 1.087, 18.696], [5.693, 7.443, 18.909], [2.152, 0.71, 15.679], [5.451, 4.188, 18.598], [7.318, 0.274, 19.248], [0.256, 6.695, 22.805], [3.757, 1.445, 22.811], [2.006, 4.198, 21.047], [9.442, 7.459, 18.872], [2.264, 9.597, 18.413], [9.008, 9.453, 21.045], [2.008, 1.472, 20.857], [9.009, 6.724, 20.85], [9.005, 2.732, 22.431], [0.256, 9.136, 22.862], [9.179, 1.216, 18.721], [7.253, 3.883, 22.858], [5.502, 1.47, 20.851], [7.257, 1.443, 22.802], [7.508, 5.795, 16.58], [2.169, 6.375, 18.461], [5.505, 6.721, 20.853], [2.041, 1.203, 17.619], [5.504, 2.733, 22.432], [9.005, 4.202, 21.043], [9.011, 1.473, 20.849], [0.255, 5.318, 21.336], [2.008, 6.72, 20.853], [7.256, 0.067, 21.336], [0.188, 5.818, 19.186], [3.756, 3.886, 22.864], [6.857, 2.736, 18.652], [7.254, 5.318, 21.336], [3.756, 0.068, 21.342], [3.557, 8.012, 18.781], [2.722, 9.483, 16.501], [0.834, 8.105, 18.266], [9.016, 7.062, 17.008], [3.85, 0.059, 19.269], [2.008, 9.447, 21.045], [9.007, 7.985, 22.433], [0.529, 10.318, 15.182], [3.755, 6.693, 22.808], [0.256, 1.444, 22.808], [5.503, 4.2, 21.042], [1.874, 4.308, 17.766], [7.256, 9.134, 22.862], [1.158, 2.775, 15.181], [5.739, 1.152, 16.764], [5.78, 6.915, 17.009], [10.476, 2.76, 18.589], [8.734, 1.236, 16.797], [8.017, 4.282, 13.031], [9.172, 0.637, 13.978], [4.395, 6.308, 15.027], [0.78, 7.79, 15.234], [2.721, 8.174, 13.664], [6.411, 5.472, 11.86], [5.889, 4.254, 16.673], [3.28, 1.689, 14.394], [3.242, 4.422, 14.543]]}, "structure_after_r2SCAN": {"cell_angstrom": [10.5, 10.5, 28.0], "elements": "O O O O O O O O O Si O O Si Si O Si Si Si O O O O O O O Si O O O O O Si O O O O O O O O O O Si Si Si O Si O O O Si O O O Si Si O O Si Si Si O Si O Si Si O O Si O Si Si O Hf O O Hf Hf Hf O O Hf Hf O O O O Hf O O O O Hf Hf Hf Hf Hf O O O O Hf Hf O O O Hf O Hf O O O Hf Hf O O Hf O O Hf O Hf O O O Hf Hf O O O O O O Hf O O O O O O O O O O O Ac Ac Ac Ac O O O O O", "tags": "0110111011010100010100100010011100100001110011011111110100010000010011112111221212211112112211111122211222221222112122222212122111112212221211111111111111", "positions_angstrom": [[2.528, 2.356, 7.674], [2.88, 8.038, 10.952], [9.172, 0.513, 10.274], [9.384, 2.866, 5.401], [2.433, 3.266, 12.412], [0.19, 4.206, 11.532], [9.952, 8.724, 13.356], [5.701, 1.542, 8.059], [4.682, 1.611, 10.363], [1.742, 7.908, 9.832], [9.777, 0.232, 5.671], [0.974, 6.573, 10.352], [1.121, 2.605, 8.448], [3.006, 3.188, 13.949], [4.651, 5.591, 5.131], [5.046, 5.304, 8.286], [5.757, 1.38, 6.446], [9.803, 9.632, 9.712], [10.267, 6.33, 7.487], [7.958, 1.604, 12.356], [6.161, 8.542, 7.789], [0.676, 4.146, 8.291], [5.012, 7.595, 12.442], [8.3, 8.687, 6.119], [2.06, 7.514, 8.272], [2.782, 2.344, 6.055], [4.161, 10.053, 12.022], [6.246, 7.569, 5.346], [6.214, 5.723, 7.254], [9.211, 8.476, 10.694], [0.904, 9.311, 9.819], [10.33, 5.648, 10.912], [2.756, 3.814, 5.368], [6.211, 10.37, 5.972], [7.223, 2.37, 10.014], [10.495, 1.789, 7.607], [9.468, 9.701, 8.125], [2.093, 6.323, 5.962], [4.251, 1.66, 5.833], [4.615, 9.427, 9.561], [1.307, 2.326, 10.038], [6.574, 7.742, 10.265], [6.706, 8.83, 6.292], [8.045, 3.649, 5.988], [3.661, 8.515, 12.291], [0.806, 5.604, 15.477], [3.29, 5.213, 5.95], [7.536, 7.94, 12.635], [0.289, 1.773, 12.481], [4.661, 6.691, 9.047], [4.979, 0.039, 10.708], [5.398, 4.015, 9.197], [6.601, -0.054, 10.843], [9.552, 6.362, 12.142], [1.117, 7.121, 7.001], [7.77, 1.078, 10.883], [1.428, 1.684, 5.407], [7.371, 4.934, 5.159], [9.78, 4.975, 8.253], [1.1, 2.802, 11.61], [6.162, 5.963, 5.648], [6.855, 2.518, 6.011], [9.676, 9.382, 6.555], [8.59, 4.231, 7.428], [10.389, 1.69, 5.975], [5.475, 8.102, 9.152], [3.717, 4.89, 7.48], [0.492, 8.458, 6.309], [6.418, 7.133, 11.751], [9.244, 5.313, 9.739], [5.713, 2.444, 9.394], [9.105, 7.963, 12.25], [4.485, 9.373, 22.877], [7.883, 2.725, 16.481], [4.665, 5.705, 19.208], [7.708, 5.827, 14.6], [2.736, 2.972, 22.447], [2.736, 8.221, 22.444], [0.87, 4.124, 16.589], [7.988, 6.932, 22.813], [9.314, 4.281, 16.838], [4.485, 5.557, 21.346], [6.236, 8.22, 22.445], [3.211, 6.8, 16.542], [7.6, 5.778, 19.13], [4.812, 2.925, 18.867], [8.168, 8.354, 19.027], [0.99, 0.307, 21.346], [8.327, 2.753, 14.623], [0.936, 10.734, 19.207], [0.984, 4.122, 22.87], [6.235, 9.687, 21.057], [2.747, 2.808, 18.901], [6.245, 1.29, 18.707], [6.392, 7.608, 18.863], [2.7, 0.867, 15.58], [6.186, 4.404, 18.608], [8.039, 0.492, 19.268], [0.987, 6.933, 22.813], [4.487, 1.682, 22.819], [2.737, 4.436, 21.055], [10.114, 7.61, 18.831], [2.969, 9.788, 18.361], [9.738, 9.691, 21.053], [2.738, 1.71, 20.865], [9.739, 6.962, 20.859], [9.736, 2.97, 22.44], [0.987, 9.374, 22.871], [9.894, 1.428, 18.739], [7.983, 4.121, 22.866], [6.233, 1.708, 20.859], [7.987, 1.681, 22.81], [8.179, 5.95, 16.424], [2.878, 6.549, 18.427], [6.236, 6.959, 20.861], [2.742, 1.41, 17.544], [6.234, 2.971, 22.44], [9.735, 4.439, 21.052], [9.742, 1.711, 20.857], [0.986, 5.556, 21.345], [2.739, 6.958, 20.861], [7.986, 0.305, 21.344], [0.891, 6.007, 19.182], [4.486, 4.124, 22.872], [7.562, 2.936, 18.678], [7.985, 5.556, 21.344], [4.486, 0.306, 21.35], [4.257, 8.228, 18.738], [3.303, 9.661, 16.444], [1.493, 8.305, 18.25], [9.634, 7.278, 16.971], [4.534, 0.29, 19.265], [2.739, 9.685, 21.053], [9.737, 8.223, 22.441], [1.067, 10.493, 15.122], [4.486, 6.931, 22.816], [0.986, 1.682, 22.816], [6.234, 4.438, 21.05], [2.59, 4.47, 17.788], [7.987, 9.372, 22.87], [1.796, 2.93, 15.166], [6.471, 1.316, 16.788], [6.498, 7.061, 16.965], [11.195, 2.961, 18.614], [9.446, 1.435, 16.823], [8.101, 4.117, 12.743], [9.518, 0.641, 14.062], [4.956, 6.406, 14.905], [1.253, 7.968, 15.37], [2.961, 8.215, 13.682], [6.476, 5.562, 11.885], [6.582, 4.423, 16.676], [3.759, 1.76, 14.17], [3.882, 4.471, 14.278]]}, "run_times": ["melt and quench of 2 cells with the learned potential PET-MAD, 64 runs (154 atoms): 1,925 to 4,629 s each on 4 vCPUs (AMD EPYC, Intel Xeon).", "r²SCAN relaxation, 128 runs (154 atoms): 229 to 1,231 s each on 16 vCPUs (AMD EPYC, Intel Xeon).", "HSE06 single point, 4 runs (154 atoms): 626 to 1,275 s each on 16 vCPUs (AMD EPYC)."]}